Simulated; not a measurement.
{"formula": "BiGaS3", "space_group": "Ama2", "property": "electronic permittivity and Born charges", "method": {"name": "HSE06 perturbation theory, with the ions held, on the structure from r²SCAN+rVV10", "program": "dft", "known_error": "In our tests of HSE06 on 19 crystals without moments, the electronic permittivity was typically 2% from the measured one, and at worst 35% too low."}, "notes": ["The indices and the reflectance, at normal incidence, hold well below the gap and above the vibrations, and the polarisability is by Clausius and Mossotti's relation. A single permittivity is a mean over directions, and the single index and the reflectance follow from the mean electronic permittivity. The principal indices are listed lowest first, and the birefringence is their spread.", "Tensors have x along a and y in the plane of a and b, and a Born tensor is that of the atom at its site's listed position, with a row for each direction of the field. An element's sites are numbered in the structure's order.", "The structure's stability wasn't tested in HSE06.", "The values leave out spin–orbit coupling.", "The remaining notes are on the crystal's structure and ground state.", "Without spin–orbit coupling, the gap in r²SCAN+rVV10 of a compound of Pb, Bi or Po can be far wider than the real one, as it is in PbTe and Bi₂Te₃.", "With spin–orbit coupling a gap in r²SCAN+rVV10 is usually too narrow, so it needn't be nearer the real one than the gap without."], "caution": "The crystal's structure or ground state is in some doubt; see the notes after the results.", "values": {"electronic_permittivity": 6.61, "refractive_index": 2.57, "principal_refractive_indices": [2.299, 2.64, 2.754], "birefringence": 0.455, "reflectance_below_the_gap": 0.194, "electronic_polarisability_Å3_per_formula_unit": 19.9, "electronic_permittivity_tensor": [[7.59, 0, 0], [0, 5.29, 0], [0, 0, 6.97]], "born_charges_e": [{"site": "Bi", "mean": 4.23, "tensor": [[5.6, 0, 0], [0, 2.98, 0.09], [0, 0.23, 4.11]]}, {"site": "Ga", "mean": 2.58, "tensor": [[2.88, 0, 0], [0, 1.21, -0.11], [0, -0.76, 3.65]]}, {"site": "S1", "mean": -2.02, "tensor": [[-2.61, 0, 0], [0, -1.28, -0.71], [0, -0.73, -2.18]]}, {"site": "S2", "mean": -2.53, "tensor": [[-2.92, 0, 0], [0, -2.12, -0.57], [0, -0.76, -2.54]]}, {"site": "S3", "mean": -2.26, "tensor": [[-2.94, 0, 0], [0, -0.79, -0.62], [0, -0.8, -3.04]]}]}, "structure": {"cell": {"a": 3.872, "b": 21.377, "c": 6.173}, "sites": [["Bi", "4b", 0.25, 0.1625, 0], ["Ga", "4b", 0.25, 0.3874, 0.0495], ["S", "4b", 0.25, 0.0693, 0.7074], ["S", "4b", 0.25, 0.2904, 0.2044], ["S", "4b", 0.25, 0.4103, 0.6973]], "relaxed_in": "r²SCAN+rVV10", "starting_structure": "a calculated one from the Alexandria database"}, "ground_state": {"method": "r²SCAN+rVV10", "program": "dft", "energy_above_hull_meV_per_atom": 43, "magnetic_order": "none"}, "notes_on_the_results": {"notes": ["Light that passes straight through the layers has indices of 2.640 and 2.754, which differ by 0.114.", "The remaining notes are on the crystal's structure and ground state.", "In a separate calculation of its elastic constants at 0 K, a strain lowered the structure's energy, so it came out mechanically unstable. These values are for it undistorted.", "Learned potentials relaxed some other structures of this formula and put them higher, and DFT didn't calculate them, so one may still be lower."]}, "run_times": {"this_property": ["HSE06 single point (10 atoms, 18 k-points): 15 s on 16 vCPUs (AMD EPYC).", "HSE06 DFPT permittivity and Born charges with their ground state (10 atoms, 18 k-points, further k-points of its own for the field's response): 75 s on 16 vCPUs (AMD EPYC).", "Together these used 24 vCPU-minutes."]}}